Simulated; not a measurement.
{"formula": "FeP2", "space_group": "Pnnm", "property": "lattice thermal conductivity", "of": {"temperature_K": 300}, "method": {"name": "the phonons' Boltzmann equation with three-phonon, four-phonon and isotope scattering, and wave-like tunnelling between branches, on forces from r²SCAN", "program": "The DFT code, phono3py 4.13 and FourPhonon 1.3, with our own scripts for the force constants", "known_error": "In our test of r²SCAN near 300 K on 44 crystals that are bonded in three dimensions, it lay typically 13% above single crystals' measured values and 50% above polycrystals', and one in ten was off by a factor of 2."}, "notes": ["The conductivity is a mean over directions, for the perfect lattice as it is at 0 K, whether or not that survives to this temperature.", "The force constants were fitted to the forces in 156 randomly displaced supercells, with Born charges found by perturbation theory with r²SCAN.", "The strongest bonds set the cubic forces' share, which says little of a loosely held atom.", "The carriers' medians are weighted by the heat that each mode carries, and that of the free path needn't be the product of the other two. These medians follow whichever modes still carry the heat, so more scattering can raise them.", "Branches are counted from the lowest at each wavevector.", "The phonons' mesh has 2,079 wavevectors, and a listed mode's share of the heat is that of all its equivalent wavevectors together. The modes nearest Γ also stand for the longer waves that the mesh misses, so their shares, and those of the lowest frequencies, depend on the mesh.", "The grains' walls are taken to scatter every phonon. The values by axis within one grain have the bulk crystal's tunnelling.", "Wavevectors q are in the reciprocal axes of the conventional cell."], "structure": {"cell": {"a": 4.928, "b": 5.633, "c": 2.718}, "sites": [["Fe", "2a", 0, 0, 0], ["P", "4g", 0.1713, 0.3692, 0]], "relaxed_in": "r²SCAN", "starting_structure": "a calculated one from the Materials Project"}, "values": {"conductivity_W_per_m_K": 79, "conductivity_by_axis_W_per_m_K": {"a": 74, "b": 75, "c": 89}, "isotopically_pure_conductivity_W_per_m_K": 83, "conductivity_in_100_nm_grains_W_per_m_K": 44, "conductivity_by_axis_within_one_100_nm_grain_W_per_m_K": {"a": 39, "b": 42, "c": 51}, "frequency_below_which_heat_is_carried_in_100_nm_grains_cm-1": {"50%": 229, "90%": 347}, "percent_of_heat_by_the_lowest_three_branches_in_100_nm_grains": 51, "lattice_thermal_diffusivity_mm2_per_s": 30, "isochoric_heat_capacity_MJ_per_m3_K": 2.64, "heat_carriers": {"median_free_path_nm": 66, "median_speed_km_per_s": 3.9, "median_lifetime_ps": 17, "percent_of_heat_capacity_that_carries_half_the_heat": 7.0}, "frequency_below_which_heat_is_carried_cm-1": {"50%": 198, "90%": 333}, "percent_of_heat_by_frequency_cm-1": {"0 to 50": 6, "50 to 100": 14, "100 to 150": 13, "150 to 200": 18, "200 to 250": 17, "250 to 300": 14, "300 to 350": 11, "350 to 400": 5, "over 400": 2}, "percent_of_heat_by_branch": {"1": 23, "2": 17, "3": 22, "4": 9, "5": 5, "6": 4, "7 to 18": 19}, "modes_that_carry_the_most_heat": [{"branch": 1, "at": "q = (0, 0, 1/21)", "equivalent_wavevectors": 2, "frequency_cm-1": 27, "speed_km_per_s": 4.6, "lifetime_ps": 430, "percent_of_heat": 1.1}, {"branch": 3, "at": "q = (1/11, 0, 0)", "equivalent_wavevectors": 2, "frequency_cm-1": 57, "speed_km_per_s": 9.1, "lifetime_ps": 100, "percent_of_heat": 1.1}, {"branch": 1, "at": "q = (0, 1/9, 0)", "equivalent_wavevectors": 2, "frequency_cm-1": 31, "speed_km_per_s": 4.7, "lifetime_ps": 330, "percent_of_heat": 1.0}, {"branch": 1, "at": "q = (1/11, 1/9, 1/21)", "equivalent_wavevectors": 8, "frequency_cm-1": 54, "speed_km_per_s": 5.0, "lifetime_ps": 98, "percent_of_heat": 1.0}, {"branch": 3, "at": "q = (0, 1/9, 1/21)", "equivalent_wavevectors": 4, "frequency_cm-1": 73, "speed_km_per_s": 8.5, "lifetime_ps": 54, "percent_of_heat": 0.9}, {"branch": 3, "at": "q = (1/11, 1/9, 1/21)", "equivalent_wavevectors": 8, "frequency_cm-1": 97, "speed_km_per_s": 8.8, "lifetime_ps": 27, "percent_of_heat": 0.8}, {"branch": 1, "at": "q = (1/11, 0, 1/21)", "equivalent_wavevectors": 4, "frequency_cm-1": 42, "speed_km_per_s": 5.0, "lifetime_ps": 150, "percent_of_heat": 0.8}, {"branch": 3, "at": "q = (0, 0, 1/21)", "equivalent_wavevectors": 2, "frequency_cm-1": 46, "speed_km_per_s": 7.8, "lifetime_ps": 110, "percent_of_heat": 0.8}], "heat_capacity_weighted_anharmonic_linewidth_percent_of_frequency": 0.17, "cubic_forces_at_classical_thermal_displacements_percent_of_harmonic": 11, "four_phonon_percent_of_heat_carrying_phonons_scattering": 6, "tunnelling_percent_of_conductivity": 0}, "ground_state": {"method": "r²SCAN", "program": "dft", "energy_above_hull_meV_per_atom": 0, "magnetic_order": "none"}, "notes_on_the_results": {"notes": ["The conductivity would be 9% higher without four-phonon scattering, and 6% lower in the relaxation-time approximation.", "Our own correction for the longest sound waves, which phono3py's mesh samples poorly, gives 5% of the conductivity.", "By the fitted force constants, the lowest optical mode at Γ is 222 cm⁻¹, moving the atoms mostly along c, with 83% of its kinetic energy on P and 17% on Fe; and the lowest mode of the waves that double the cell, at q = (0, 1/2, 0), is 136 cm⁻¹, moving the atoms mostly along c, with 57% of its kinetic energy on P and 43% on Fe.", "A separate calculation of its harmonic spectrum, by frozen waves, found no imaginary mode at its own wavevectors.", "The remaining notes are on the crystal's structure and ground state.", "At its size, the gap in r²SCAN is typically 20 to 40% too narrow, by our tests, and can be under half the real one."]}, "run_times": {"this_property": ["Drawing of randomly displaced supercells: 2 s on 4 vCPUs (AMD EPYC).", "r²SCAN single point, 158 runs: from 8 s (18 atoms, 3×3×3 k-mesh) to 34 s (30 atoms, 18 k-points) on 4 vCPUs (AMD EPYC), summing to 41 min.", "r²SCAN single point, 2 runs (30 atoms, 40 k-points): 11 s each on 16 vCPUs (AMD EPYC).", "r²SCAN DFPT permittivity and Born charges with their ground state (6 atoms, 320 k-points, further k-points of its own for the field's response): 16 s on 16 vCPUs (AMD EPYC).", "phono3py and FourPhonon, phonon Boltzmann transport with three-phonon scattering and randomly sampled four-phonon processes, after a fit of force constants to given forces (6 atoms, 2,079 three-phonon q-points): 4.2 min on 16 vCPUs (AMD EPYC).", "Together these used 4.1 vCPU-hours."]}}